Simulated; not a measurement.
{"title": "SiH₂Cl₂(g) → SiHCl₂* + H*, at the two atoms of one dimer (bare Si and bare Si) on Si(001)-2×1, with one Ge atom just under the site", "sort": "dissociative adsorption", "process": "epitaxy on Si from the vapour, or its doping, pretreatment or contamination", "equation": "SiH₂Cl₂(g) → SiHCl₂* + H*", "surface": "Si(001)-2×1, with one Ge atom just under the site: rows of dimers, eight to a cell. It is clean. The site is the two atoms of one dimer (Si and Si), which are bare. In the equation, * marks a group on the surface.", "molecules": ["dichlorosilane"], "series": [{"series": "dissociative adsorption, as a guest atom changes (reaction: SiH₂Cl₂(g) → SiHCl₂* + H*; crystal: Si; face: (001)-2×1; cover of the other sites: none; at the two atoms of one dimer (bare Si and bare Si))", "what_changes": "a guest atom", "here": "with one Ge atom just under the site"}, {"series": "dissociative adsorption, as the reaction changes (crystal: Si; face: (001)-2×1; cover of the other sites: none; a guest atom: with one Ge atom just under the site; at the two atoms of one dimer (bare Si and bare Si))", "what_changes": "the reaction", "here": "SiH₂Cl₂(g) → SiHCl₂* + H*"}], "method": {"slab": "The slab has 7 atomic layers, and was built at the bulk's r²SCAN+rVV10 lattice constants. Its lowest two layers are held, as is the underside's ending of H. The top's reconstruction and cover were chosen, and weren't tested against others. For this record DFT relaxed all but the 64 held atoms of the slab's 144 (GeSi₁₁₁H₃₂), in a periodic cell of 15.37 by 15.37 Å at 90° (2.36 nm²) that is 27.5 Å high.", "dft": "Plane-wave PAW DFT in our DFT code, with a cutoff of 510 eV (around which the plane waves fade out), the single k-point (0.25, 0.25), Gaussian smearing of 0.02 eV and a dipole correction. Each gas is one molecule in a box, at the same cutoff. Structures were converged on r²SCAN+rVV10's own forces, to 0.03 eV/Å unless a doubt says otherwise, by our optimiser, in which a learned potential only chooses the next point. Each energy is then a single point with a search for lower electronic states, magnetic ones included. The values in HSE06-D3(BJ), rev-vdW-DF2 and RPBE are such single points on r²SCAN+rVV10's structures, and not those methods' own minima or saddles. RPBE has no dispersion term, so can put a state that dispersion binds, as it does a large adsorbed molecule, far too high.", "search": "Paths were searched with the potential PET-MAD (PET-MAD-S 1.6, learned from r²SCAN without spin), with D3(BJ) added. From 2 choices of reacting atoms it relaxed 210 poses with the bonds half made, tried to climb from 29 of them to saddles, and drove the bonds from 20 other starts, and found 12 paths, repeats included. Some of those tries were on this slab with its other bare atoms of group IV capped by H, since the potential can let them catch the fragments. A saddle from there was only a first guess on the bare slab. One of the lowest paths was then tried in DFT. Each saddle has a negative curvature in DFT, and was followed down on both sides. A lower path, or another reaction altogether, may exist. Any barrier between the gas and the path's start wasn't searched for in DFT.", "zero_point_terms": "They are harmonic, from the vibrations of 11 atoms at and around the reacting bonds, with all the others held. Each is for r²SCAN+rVV10's own states, and needn't suit a method whose value is between others.", "warnings": "The optimiser's points go through the program's interface for dynamics, which can warn of a trajectory's energy whenever the search jumps to an unrelated structure. A real change of electronic state at a given structure shows against its single point, and is then listed as a doubt."}, "known_errors": ["This sort of step missed our check against measurements. Against 3 measured activation energies of hydrides' and HCl's sticking on Si(001) and Ge(001), with zero-point terms added and the lowest of our mechanisms for each, r²SCAN+rVV10 was off by 0.33 eV on average (98% of their mean size), and too low in each. On the same structures the error was 0.26 eV (77%) in HSE06-D3(BJ), 0.21 eV (62%) in rev-vdW-DF2, 0.19 eV (57%) in RPBE. An apparent activation energy of sticking is only a rough measure of the saddle's energy from the gas.", "In 94 random steps of this kind, a second search with two to four times the tries found a path more than 0.1 eV lower, or one with no barrier, in 6, where barriers averaged 1.0 eV. Six slower ones hadn't ended, and neither search can find a mechanism that wasn't among its routes.", "On our structures, mostly of non-metals, VASP's single points repeated 133 of r²SCAN+rVV10's barriers to 0.008 eV on average (1% of their mean size), and 159 reaction energies to 0.012 eV (1%). A finer k-mesh moved such values by under 0.01 eV on average (under 1%), and by 0.17 eV at most.", "Energies are electronic ones, extrapolated to no smearing, with no zero-point, thermal or entropy terms and no spin–orbit coupling. They hold for this slab and coverage, and the slab's size wasn't varied for this case."], "doubts": ["Some of these results are doubtful; see the notes after them."], "reacting_bonds": {"site_and_mechanism": "SiHCl₂ goes to a surface Si atom and H to the other", "bonds_to_form": ["Si145–Si11", "H148–Si12"], "bonds_to_break": ["Si145–H148"]}, "outcome": "One saddle was found on the path.", "values": [{"quantity": "barrier", "definition": "The energy of the saddle less that of the adsorbed complex. The path itself starts 0.04 eV above the latter, and no barrier between those two was calculated.", "eV": {"r²SCAN+rVV10": 0.2, "HSE06-D3(BJ)": 0.23, "rev-vdW-DF2": 0.29, "RPBE": 0.18}, "agreement": "The slab's 3 methods with dispersion span 0.09 eV, or 45% of r²SCAN+rVV10's value.", "zero_point_term_to_add_eV": {"r²SCAN+rVV10": -0.02}}, {"quantity": "saddle's energy from the gas", "definition": "The energy of the saddle less that of the reactants apart. It's negative where the saddle lies below the gas's level.", "eV": {"r²SCAN+rVV10": -0.26, "HSE06-D3(BJ)": -0.39, "rev-vdW-DF2": -0.17, "RPBE": 0.36}, "agreement": "The slab's 3 methods with dispersion agree on the sign, and span 0.22 eV, or 85% of r²SCAN+rVV10's value. RPBE, without dispersion, has the opposite sign to r²SCAN+rVV10.", "zero_point_term_to_add_eV": {"r²SCAN+rVV10": -0.01}}, {"quantity": "reverse barrier", "definition": "The energy of the saddle less that of the path's end.", "eV": {"r²SCAN+rVV10": 2.14, "HSE06-D3(BJ)": 2.12, "rev-vdW-DF2": 2.01, "RPBE": 2.0}, "agreement": "The slab's 3 methods with dispersion span 0.13 eV, or 6% of r²SCAN+rVV10's value.", "zero_point_term_to_add_eV": {"r²SCAN+rVV10": -0.03}}, {"quantity": "largest rise", "definition": "Each method's own largest rise from one state to a later one, between the reactants and the products, among the states that it calculated. In r²SCAN+rVV10 it's from the adsorbed complex to the saddle.", "eV": {"r²SCAN+rVV10": 0.2, "HSE06-D3(BJ)": 0.23, "rev-vdW-DF2": 0.29, "RPBE": 0.36}, "agreement": "The slab's 3 methods with dispersion span 0.09 eV, or 45% of r²SCAN+rVV10's value.", "zero_point_term_to_add_eV": {"r²SCAN+rVV10": -0.02}}, {"quantity": "adsorption energy", "definition": "The energy of the adsorbed complex less that of the reactants apart. It's negative where the gas binds, before it reacts. Only places near the reacting sites were searched.", "eV": {"r²SCAN+rVV10": -0.46, "HSE06-D3(BJ)": -0.62, "rev-vdW-DF2": -0.46, "RPBE": 0.17}, "agreement": "The slab's 3 methods with dispersion agree on the sign, and span 0.16 eV, or 35% of r²SCAN+rVV10's value. RPBE, without dispersion, has the opposite sign to r²SCAN+rVV10.", "zero_point_term_to_add_eV": {"r²SCAN+rVV10": 0.01}}, {"quantity": "reaction energy", "definition": "The energy of the path's end less that of the reactants apart. It's negative where the step releases energy. The product is the minimum in which this path ends, and may not be the lowest.", "eV": {"r²SCAN+rVV10": -2.4, "HSE06-D3(BJ)": -2.51, "rev-vdW-DF2": -2.18, "RPBE": -1.65}, "agreement": "The slab's 3 methods with dispersion agree on the sign, and span 0.33 eV, or 14% of r²SCAN+rVV10's value. RPBE, without dispersion, has the same sign as r²SCAN+rVV10.", "zero_point_term_to_add_eV": {"r²SCAN+rVV10": 0.02}}, {"quantity": "reaction energy to the lowest product found", "definition": "The same equation's energy, to the lowest product of a separate search over sites and conformers, which a learned potential proposed and DFT relaxed. No path to that product was calculated. This case's series take this value. Its route or site, before it relaxed: SiHCl₂ goes to a surface Si atom and H to the other. In it Si11 is bonded to Si145, Si27, Ge23 and Si12; Si12 is bonded to H148, Si28, Si24 and Si11; Si145 is bonded to H149, Cl146, Cl147 and Si11; H148 is bonded to Si12. It's the lower of the two in r²SCAN+rVV10, but in RPBE the product of the plain reaction energy lies lower.", "eV": {"r²SCAN+rVV10": -2.49, "HSE06-D3(BJ)": -2.62, "rev-vdW-DF2": -2.27, "RPBE": -1.6}, "agreement": "The slab's 3 methods with dispersion agree on the sign, and span 0.35 eV, or 14% of r²SCAN+rVV10's value. RPBE, without dispersion, has the same sign as r²SCAN+rVV10."}], "rate_constants": {"about": "log₁₀ of rates in s⁻¹ over one saddle at one site, by harmonic transition-state theory. Each takes its method's energies, and r²SCAN+rVV10's quantum vibrations of the atoms that the zero-point terms cover, with those under 50 cm⁻¹ raised to that. The spread is that of the methods with dispersion. It isn't the whole error, since tunnelling, other paths, anharmonic motion and the other atoms' entropy are left out. None is given where a barrier is too low for the theory, or from a molecule that the method binds by under 3kT. They haven't been checked against measurements, and aren't rates of growth or etching.", "tables": [{"of": "From the gas over the saddle. It's for a free site and an ideal gas at 1 Torr, and holds while adsorbed molecules mostly desorb again. None is given where they would mostly fill the site.", "rates": [{"celsius": 400, "log10_per_second": {"r²SCAN+rVV10": 2.7, "HSE06-D3(BJ)": 3.7, "rev-vdW-DF2": 2.0, "RPBE": -1.9}, "spread_in_decades": 1.7}, {"celsius": 600, "log10_per_second": {"r²SCAN+rVV10": 2.4, "HSE06-D3(BJ)": 3.2, "rev-vdW-DF2": 1.9, "RPBE": -1.2}, "spread_in_decades": 1.3}, {"celsius": 800, "log10_per_second": {"r²SCAN+rVV10": 2.3, "HSE06-D3(BJ)": 2.9, "rev-vdW-DF2": 1.8, "RPBE": -0.6}, "spread_in_decades": 1.1}, {"celsius": 1000, "log10_per_second": {"r²SCAN+rVV10": 2.2, "HSE06-D3(BJ)": 2.7, "rev-vdW-DF2": 1.9, "RPBE": -0.2}, "spread_in_decades": 0.8}]}, {"of": "From the adsorbed complex over the saddle. The molecule can desorb instead, so this doesn't rank gases by how readily they react.", "rates": [{"celsius": 400, "log10_per_second": {"r²SCAN+rVV10": 10.4, "HSE06-D3(BJ)": 10.2, "rev-vdW-DF2": 9.7, "RPBE": null}, "spread_in_decades": 0.7}, {"celsius": 600, "log10_per_second": {"r²SCAN+rVV10": 10.7, "HSE06-D3(BJ)": 10.5, "rev-vdW-DF2": 10.2, "RPBE": null}, "spread_in_decades": 0.5}, {"celsius": 800, "log10_per_second": {"r²SCAN+rVV10": 10.9, "HSE06-D3(BJ)": 10.8, "rev-vdW-DF2": 10.5, "RPBE": null}, "spread_in_decades": 0.4}, {"celsius": 1000, "log10_per_second": {"r²SCAN+rVV10": 11.0, "HSE06-D3(BJ)": 10.9, "rev-vdW-DF2": 10.7, "RPBE": null}, "spread_in_decades": 0.3}]}, {"of": "Backwards from the path's end over the saddle.", "rates": [{"celsius": 400, "log10_per_second": {"r²SCAN+rVV10": -3.0, "HSE06-D3(BJ)": -2.8, "rev-vdW-DF2": -2.0, "RPBE": -1.9}, "spread_in_decades": 1.0}, {"celsius": 600, "log10_per_second": {"r²SCAN+rVV10": 0.7, "HSE06-D3(BJ)": 0.8, "rev-vdW-DF2": 1.5, "RPBE": 1.5}, "spread_in_decades": 0.8}, {"celsius": 800, "log10_per_second": {"r²SCAN+rVV10": 3.0, "HSE06-D3(BJ)": 3.1, "rev-vdW-DF2": 3.6, "RPBE": 3.6}, "spread_in_decades": 0.6}, {"celsius": 1000, "log10_per_second": {"r²SCAN+rVV10": 4.6, "HSE06-D3(BJ)": 4.6, "rev-vdW-DF2": 5.1, "RPBE": 5.1}, "spread_in_decades": 0.5}]}]}, "notes": ["HSE06-D3(BJ)'s values are less sure, since the program warned of the surface before the step, the saddle, the path's end and the adsorbed complex (dispersion reference change)."], "states": {"about": "All of these are r²SCAN+rVV10's, unless a key names another method. An atom's number is its place in the cell, and a bonded neighbour is any atom within about 1.3 times the sum of the covalent radii, which at a saddle can be a mere contact. Energies count from the surface before the step, with any arriving gas far away. An imaginary wavenumber is from DFT's curvature along a direction that the optimiser's model gave, so its size is a lower limit. Stiff vibrations are the harmonic ones above 1300 cm⁻¹, of the atoms around the reacting bonds alone. Bader's charges are left out where their basins were doubtful, and on a slab with covalent bonds between like atoms, where their signs can mislead. Löwdin's are on another scale, and are too positive by the electrons that their orbitals miss, as their mean shows. A slab's gap and edges are those of the whole thin slab at its k-points, surface states and underside included, so they aren't the material's own. Those points omit Γ, so they can overstate even the slab's gap, and serve only to compare states. Where a molecule has no bound empty level, its LUMO is a state of its box. The dipole is the whole cell's, and is positive where its positive end is on top.", "in_order": [{"state": "the surface before the step", "is": "a minimum", "bonded_neighbours_Å": {"Si11": "Si12 2.34, Si27 2.39, Ge23 2.44", "Si12": "Si28 2.33, Si24 2.34, Si11 2.34"}, "loewdin_charges_e": {"Si11": -0.09, "Si12": 0.24, "mean of all atoms": 0.04}, "gap_eV": {"r²SCAN+rVV10": 0.59, "HSE06-D3(BJ)": 0.97}, "band_edges_from_the_vacuum_eV": {"r²SCAN+rVV10": {"highest_filled": -5.35, "lowest_empty": -4.76}, "HSE06-D3(BJ)": {"highest_filled": -5.51, "lowest_empty": -4.54}}, "dipole_e_Å": -0.33}, {"state": "the arriving gas", "is": "a molecule of SiH₂Cl₂", "lengths_Å": {"Si145–H148": 1.47}, "stiff_vibrations_per_cm": [2268, 2280], "bonded_neighbours_Å": {"Si145": "H148 1.47, H149 1.47, Cl146 2.04, Cl147 2.04", "H148": "Si145 1.47"}, "loewdin_charges_e": {"Si145": 0.97, "H148": -0.08, "mean of all atoms": 0.07}, "homo_lumo_gap_eV": {"r²SCAN+rVV10": 7.38, "HSE06-D3(BJ)": 8.03}}, {"state": "the adsorbed complex", "is": "a minimum off the path, the lowest that was found with the gas whole, which may lie at another site", "energy_eV": -0.46, "lengths_Å": {"Si145–H148": 1.47, "Cl147–Si10": 2.77, "Si145–Si11": 3.88}, "stiff_vibrations_per_cm": [2262, 2298], "bonded_neighbours_Å": {"Si10": "Si26 2.34, Si22 2.34, Si9 2.38", "Si11": "Si12 2.35, Si27 2.39, Ge23 2.44", "Si145": "H149 1.47, H148 1.47, Cl146 2.03, Cl147 2.09", "Cl147": "Si145 2.09", "H148": "Si145 1.47"}, "loewdin_charges_e": {"Si10": 0.26, "Si11": -0.14, "Si145": 0.93, "Cl147": -0.15, "H148": -0.09, "mean of all atoms": 0.04}, "gap_eV": {"r²SCAN+rVV10": 0.61, "HSE06-D3(BJ)": 0.99}, "dipole_e_Å": -0.14}, {"state": "the path's start", "is": "a minimum", "energy_eV": -0.41, "lengths_Å": {"Si145–Si11": 3.73, "H148–Si12": 1.83, "Si145–H148": 1.54}}, {"state": "the saddle", "is": "a saddle", "energy_eV": -0.26, "lengths_Å": {"Si145–Si11": 2.86, "H148–Si12": 1.66, "Si145–H148": 1.62}, "angles_deg": {"H148–Si145–Si11": 81, "Si145–H148–Si12": 118}, "imaginary_wavenumber_per_cm": 83, "stiff_vibrations_per_cm": [1606, 2267], "bonded_neighbours_Å": {"Si11": "Si27 2.37, Si12 2.39, Si145 2.86, Ge23 2.42", "Si12": "H148 1.66, Si28 2.35, Si24 2.36, Si11 2.39, Si145 2.81", "Si145": "H149 1.47, H148 1.62, Cl146 2.03, Cl147 2.07, Si12 2.81, Si11 2.86", "H148": "Si145 1.62, Si12 1.66"}, "loewdin_charges_e": {"Si11": -0.14, "Si12": 0.23, "Si145": 0.95, "H148": -0.06, "mean of all atoms": 0.04}, "gap_eV": {"r²SCAN+rVV10": 0.63, "HSE06-D3(BJ)": 1.01}, "dipole_e_Å": -0.33}, {"state": "the path's end", "is": "a minimum", "energy_eV": -2.4, "lengths_Å": {"Si145–Si11": 2.32, "H148–Si12": 1.49, "Si145–H148": 3.93}, "stiff_vibrations_per_cm": [2165, 2208], "bonded_neighbours_Å": {"Si11": "Si145 2.32, Si27 2.35, Si12 2.40, Ge23 2.39", "Si12": "H148 1.49, Si28 2.36, Si24 2.37, Si11 2.40", "Si145": "H149 1.48, Cl146 2.05, Cl147 2.05, Si11 2.32", "H148": "Si12 1.49"}, "loewdin_charges_e": {"Si11": 0.03, "Si12": 0.16, "Si145": 0.81, "H148": -0.03, "mean of all atoms": 0.04}, "gap_eV": {"r²SCAN+rVV10": 0.65, "HSE06-D3(BJ)": 1.03}, "dipole_e_Å": -0.43}]}, "structures": {"about": "Positions in Å of the reacting groups and the atoms that hold them, with the vacuum along +z. The slab is periodic in its plane, so two bonded atoms may be printed a cell apart. The minima and saddles are r²SCAN+rVV10's.", "the path's start": "Si11 8.32 7.73 15.34; Si12 10.61 7.70 14.64; Ge23 7.77 5.88 13.85; Si24 11.42 5.66 13.79; Si27 7.81 9.50 13.81; Si28 11.42 9.72 13.76; Si145 11.18 8.10 17.69; Cl146 10.56 6.40 18.58; Cl147 12.97 8.73 18.41; H148 11.51 7.72 16.23; H149 10.17 9.16 17.74", "the saddle": "Si11 8.34 7.73 15.22; Si12 10.66 7.70 14.67; Ge23 7.77 5.84 13.83; Si24 11.41 5.64 13.79; Si27 7.80 9.54 13.79; Si28 11.42 9.73 13.77; Si145 10.15 7.93 17.42; Cl146 9.40 6.17 18.10; Cl147 11.78 8.29 18.65; H148 11.23 7.72 16.23; H149 9.39 9.19 17.54", "the path's end": "Si11 8.49 7.72 14.98; Si12 10.89 7.69 14.98; Ge23 7.77 5.78 13.77; Si24 11.41 5.71 13.80; Si27 7.80 9.60 13.74; Si28 11.42 9.67 13.80; Si145 7.50 7.74 17.08; Cl146 8.09 6.07 18.12; Cl147 8.08 9.43 18.08; H148 11.38 7.69 16.39; H149 6.02 7.73 17.04"}, "notes_on_the_results": {"doubts": ["The program warned of the lowest product in HSE06-D3(BJ) (dispersion reference change)."]}, "run_times": ["relaxations with the learned potential PET-MAD and D3(BJ) (144 atoms): 29 s on 8 vCPUs (Intel Xeon).", "r²SCAN+rVV10 relaxation in our DFT code, with the learned potential PET-MAD choosing the steps, 11 runs (144 to 149 atoms): 48 to 214 s each on 16 vCPUs (AMD EPYC).", "r²SCAN+rVV10 single point in our DFT code, with a search for lower electronic states, 14 runs (144 to 149 atoms): 122 to 548 s each on 16 vCPUs (AMD EPYC, AMD EPYC 9755, Intel Xeon).", "search for the step's paths with the learned potential PET-MAD and D3(BJ), 2 runs (149 to 163 atoms): 3,137 to 3,425 s each on 16 vCPUs (AMD EPYC).", "r²SCAN+rVV10 relaxation of a molecule in our DFT code, with the learned potential PET-MAD choosing the steps (5 atoms): 17 s on 8 vCPUs (AMD EPYC).", "r²SCAN+rVV10 single point of a molecule in our DFT code, with a search for lower electronic states (5 atoms): 21 s on 8 vCPUs (AMD EPYC).", "r²SCAN+rVV10 search for saddles and their ends in our DFT code, with the learned potential PET-MAD choosing the steps (149 atoms): 540 s on 16 vCPUs (AMD EPYC).", "search for the lowest product with the learned potential PET-MAD and D3(BJ) (149 atoms): 330 s on 16 vCPUs (Intel Xeon).", "rev-vdW-DF2 single point in our DFT code, with a search for lower electronic states, 2 runs (144 to 149 atoms): 91 to 157 s each on 16 vCPUs (AMD EPYC, AMD EPYC 9755).", "RPBE single point in our DFT code, with a search for lower electronic states, 2 runs (144 to 149 atoms): 46 to 155 s each on 16 vCPUs (AMD EPYC, AMD EPYC 9755).", "HSE06-D3(BJ) single point in our DFT code, with a search for lower electronic states (149 atoms): 29 s on one H100.", "rev-vdW-DF2 single point of a molecule in our DFT code, with a search for lower electronic states (5 atoms): 11 s on 8 vCPUs (AMD EPYC).", "RPBE single point of a molecule in our DFT code, with a search for lower electronic states (5 atoms): 7 s on 8 vCPUs (AMD EPYC).", "HSE06-D3(BJ) single point of a molecule in our DFT code, with a search for lower electronic states (5 atoms): 16 s on 8 vCPUs (AMD EPYC).", "HSE06-D3(BJ) single point in our DFT code, with a search for lower electronic states (144 atoms): 23 s on one H200.", "rev-vdW-DF2 single points on 3 structures in our DFT code, with a search for lower electronic states (149 atoms): 204 s on 16 vCPUs (AMD EPYC).", "RPBE single points on 3 structures in our DFT code, with a search for lower electronic states (149 atoms): 193 s on 16 vCPUs (AMD EPYC).", "HSE06-D3(BJ) single points on 3 structures in our DFT code, with a search for lower electronic states (149 atoms): 58 s on one H200.", "r²SCAN+rVV10 force constants by finite differences in our DFT code, 4 runs (144 to 149 atoms): 340 to 778 s each on 16 vCPUs (AMD EPYC).", "r²SCAN+rVV10 force constants by finite differences in our DFT code (5 atoms): 58 s on 8 vCPUs (AMD EPYC)."]}